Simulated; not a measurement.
{"formula": "MgGaCrO4", "space_group": "P4_122", "property": "refractive index and optical absorption", "method": {"name": "r²SCAN+U by independent particles, moved to HSE06's gap, without excitons, local fields, phonons or spin–orbit coupling", "program": "dft", "known_error": "We have no test on magnets, and in our tests on 54 other crystals with direct gaps over 1.2 eV, it missed the refractive index measured below the gap by 3% on average."}, "notes": ["In a magnet one shift for all transitions is crude, and those within an ion's own shell, which colour many such crystals, are missing.", "The onsets share the error of HSE06's gap. In our tests on 44 magnetic insulators of 3d metals, HSE06 missed the measured gap, mostly an edge of absorption, by 0.7 eV on average, and was usually too wide.", "The remaining notes are on the crystal's structure and ground state.", "In our tests on oxides, the gap in r²SCAN with a U missed measured ones by 0.5 eV on average, and was about as often too wide as too narrow.", "r²SCAN+U can choose the wrong magnetic order, or give one to a crystal that really has none."], "structure": {"cell": {"a": 5.855, "c": 8.26}, "sites": [["Mg", "4a", 0, 0.2472, 0], ["Ga", "4c", 0.2501, 0.2501, 0.375], ["Cr", "4b", 0.5, 0.2489, 0], ["O", "8d", 0.0127, 0.2578, 0.7511], ["O", "8d", 0.2566, 0.4898, 0.9912]], "relaxed_in": "r²SCAN+U (U = 1 eV on Cr)", "starting_structure": "a calculated one from the Open Quantum Materials Database"}, "values": {"refractive_index_at_long_wavelengths": 1.92, "electronic_permittivity": 3.68, "refractive_index_at_589_nm": 1.95, "birefringence_at_long_wavelengths": 0.007, "birefringence_at_589_nm": 0.007, "abbe_number": 39, "onset_of_direct_absorption_at_1_per_μm_eV": 5.02, "onset_above_band_gap_eV": 0.24, "onset_of_direct_absorption_at_10_per_μm_eV": 6.03, "direct_absorption_at_589_nm_per_μm": 0, "efficiency_of_an_ideal_solar_cell_0.5_μm_thick_by_direct_absorption_percent": 0.0}, "ground_state": {"method": "r²SCAN+U", "program": "dft", "energy_above_hull_meV_per_atom": 0, "magnetic_order": "antiferromagnetic"}, "notes_on_the_results": {"notes": ["Every transition is moved up by 1.31 eV, which makes the least direct gap 4.83 eV, as in HSE06. The band gap in HSE06 is 4.78 eV, and without phonons nothing is absorbed between the two.", "The transition across r²SCAN+U's least direct gap is forbidden or nearly so: its Kane energy 2|p|²/m is under 0.01 eV. The first transition at that point whose mean Kane energy is 1 eV or more lies 1.06 eV higher.", "Some polarisation reaches 1 per μm at 4.96 eV, and at 5.05 eV all of them do, a spread of 0.09 eV. By axis, it is first reached at 5.05 eV across c and 4.96 eV along c.", "Up to 12 eV, the mean ε₂, smoothed, has peaks of 0.69 at 5.3 eV, 4.3 at 6.8 eV and 6.1 at 8.2 eV."]}, "run_times": {"this_property": ["HSE06 single point with band energies (56 atoms, 8 k-points, bands at 3 k-points, spin-polarised): 1.9 min on 32 vCPUs (AMD EPYC).", "r²SCAN+U single point with independent-particle optics, 2 runs (56 atoms, 96 k-points, spin-polarised): 2.2 min (1 k-point for the optics, 125 empty bands) and 66 min (177 empty bands) on 16 vCPUs (AMD EPYC).", "Together these used 19 vCPU-hours."]}}